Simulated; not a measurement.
{"formula": "UO3", "space_group": "P2_12_12_1", "property": "phonon spectrum", "method": {"name": "harmonic phonons by finite displacements in r²SCAN", "program": "The DFT code for the forces and phonopy 4.13 for the interpolation, with our own scripts for the force constants and sums", "known_error": "In our tests of r²SCAN on insulators without moments, the highest optical frequency at Γ, without any longitudinal shift, was typically 1.3% from the measured one (91 crystals) and the entropy at 298 K 1.2% (62), with nine in ten within about 6 and 4%, but one soft polar mode was 30% too low."}, "notes": ["The force constants are from frozen waves at 8 distinct wavevectors, on a superlattice that is at least 10 Å across.", "The LO–TO splitting is from Born charges and ε∞ found by perturbation theory with r²SCAN.", "The optical frequencies at Γ are without the shift of the longitudinal modes.", "The sums over the modes are given whether or not the crystal survives to each temperature, and leave out anharmonicity and thermal expansion.", "An instability between the calculated wavevectors could be missed, as could a weak one to a uniform strain.", "The Debye temperature is that of a Debye spectrum with the same mean frequency, and can lie far from the usual one, which rests on the sound waves.", "The dispersion's lines are in the reciprocal axes of the conventional cell, and run from Γ up to the wave that doubles the primitive cell. A point with * is interpolated, which is least sure for the lowest branches, and can make a real mode imaginary. At ζ = 0 the longitudinal modes have their shift for that direction.", "Wavevectors q are in the reciprocal axes of the conventional cell.", "The vibrations are calculated without spin–orbit coupling, which can shift them with such heavy atoms.", "The remaining notes are on the crystal's structure and ground state.", "The measured crystal that matches it was made under high pressure, and may be only metastable at normal pressure.", "A real form can lie above another if it is made at high pressure or temperature. DFT can also misrank two forms, as r²SCAN puts rutile above anatase, and hcp Co above bcc.", "Where empty 5f levels set the gap, that in r²SCAN can be far narrower than a hybrid functional's, and we haven't tested it against measurement.", "With spin–orbit coupling a gap in r²SCAN is usually too narrow, so it needn't be nearer the real one than the gap without."], "caution": "The crystal's structure or ground state is in some doubt; see the notes after the results.", "structure": {"cell": {"a": 5.242, "b": 5.485, "c": 7.507}, "sites": [["U", "4a", 0.2168, 0.1205, 0.1836], ["O", "4a", 0.0391, 0.8608, 0.0909], ["O", "4a", 0.0773, 0.6167, 0.7477], ["O", "4a", 0.0857, 0.8688, 0.426]], "relaxed_in": "r²SCAN", "starting_structure": "a measured one from the Crystallography Open Database"}, "values": {"has_imaginary_modes": false, "highest_frequency_cm-1": 879, "optical_frequencies_at_gamma_cm-1": [65, 90, 93, 106, 113, 119, 126, 139, 140, 145, 173, 182, 183, 198, 215, 220, 234, 243, 246, 253, 256, 258, 290, 297, 307, 331, 336, 342, 343, 365, 369, 377, 385, 419, 458, 476, 535, 612, 668, 734, 735, 742, 758, 794, 796], "highest_longitudinal_frequency_at_gamma_cm-1": 879, "frequencies_at_zone_boundary_cm-1": {"q = (0, 0, 1/2)": [44, 44, 50, 50, 81, 81, 108, 108, 122, 122, 148, 148, 160, 160, 197, 197, 202, 202, 233, 233, 235, 235, 258, 258, 275, 275, 318, 318, 341, 341, 354, 354, 363, 363, 384, 384, 451, 451, 558, 558, 651, 651, 745, 745, 749, 749, 794, 794], "q = (0, 1/2, 0)": [61, 61, 83, 83, 103, 103, 115, 115, 127, 127, 148, 148, 184, 184, 188, 188, 215, 215, 220, 220, 235, 235, 269, 269, 274, 274, 307, 307, 319, 319, 352, 352, 366, 366, 381, 381, 446, 446, 481, 481, 679, 679, 693, 693, 793, 793, 850, 850], "q = (0, 1/2, 1/2)": [62, 62, 84, 84, 107, 107, 114, 114, 134, 134, 143, 143, 186, 186, 192, 192, 220, 220, 223, 223, 240, 240, 241, 241, 282, 282, 304, 304, 330, 330, 337, 337, 370, 370, 380, 380, 451, 451, 486, 486, 671, 671, 702, 702, 808, 808, 826, 826], "q = (1/2, 1/2, 0)": [65, 65, 65, 65, 99, 99, 121, 121, 134, 134, 159, 159, 176, 176, 195, 195, 214, 214, 227, 227, 245, 245, 261, 261, 275, 275, 295, 295, 310, 310, 327, 327, 375, 375, 392, 392, 458, 458, 494, 494, 720, 720, 734, 734, 770, 770, 780, 780], "q = (1/2, 0, 0)": [66, 66, 89, 89, 89, 89, 103, 103, 123, 123, 146, 146, 171, 171, 188, 188, 217, 217, 219, 219, 249, 249, 262, 262, 273, 273, 294, 294, 323, 323, 338, 338, 387, 387, 394, 394, 451, 451, 511, 511, 629, 629, 721, 721, 797, 797, 833, 833], "q = (1/2, 0, 1/2)": [72, 72, 75, 75, 101, 101, 107, 107, 133, 133, 135, 135, 172, 172, 175, 175, 217, 217, 224, 224, 256, 256, 264, 264, 274, 274, 286, 286, 328, 328, 335, 335, 373, 373, 400, 400, 473, 473, 502, 502, 630, 630, 722, 722, 807, 807, 816, 816], "q = (1/2, 1/2, 1/2)": [74, 74, 74, 74, 100, 100, 100, 100, 150, 150, 150, 150, 189, 189, 189, 189, 224, 224, 224, 224, 251, 251, 251, 251, 281, 281, 281, 281, 316, 316, 316, 316, 384, 384, 384, 384, 480, 480, 480, 480, 728, 728, 728, 728, 772, 772, 772, 772]}, "dispersion_cm-1": {"(ζ, 0, 0)": {"ζ = 0": [0, 0, 0, 65, 90, 93, 106, 113, 119, 134, 139, 140, 145, 173, 182, 184, 198, 215, 234, 242, 243, 246, 253, 256, 290, 297, 300, 307, 336, 336, 342, 343, 369, 377, 385, 392, 458, 475, 476, 535, 612, 668, 734, 735, 758, 794, 796, 861], "ζ = 1/4*": [36, 52, 65, 76, 86, 91, 106, 112, 119, 126, 139, 150, 167, 171, 181, 183, 209, 216, 225, 234, 237, 240, 253, 265, 282, 287, 294, 311, 328, 331, 337, 338, 378, 381, 390, 395, 446, 469, 494, 527, 616, 647, 728, 731, 774, 799, 810, 853], "ζ = 1/2": [66, 66, 89, 89, 89, 89, 103, 103, 123, 123, 146, 146, 171, 171, 188, 188, 217, 217, 219, 219, 249, 249, 262, 262, 273, 273, 294, 294, 323, 323, 338, 338, 387, 387, 394, 394, 451, 451, 511, 511, 629, 629, 721, 721, 797, 797, 833, 833]}, "(0, ζ, 0)": {"ζ = 0": [0, 0, 0, 65, 90, 93, 106, 119, 119, 126, 140, 145, 150, 176, 183, 198, 206, 215, 220, 234, 243, 253, 256, 258, 266, 297, 307, 319, 331, 336, 342, 354, 365, 369, 385, 386, 419, 458, 475, 537, 612, 699, 734, 735, 742, 794, 796, 879], "ζ = 1/4*": [32, 50, 64, 76, 85, 97, 111, 118, 128, 130, 142, 152, 167, 172, 178, 196, 205, 222, 223, 233, 241, 243, 259, 259, 266, 289, 305, 317, 322, 330, 348, 355, 359, 368, 384, 385, 427, 457, 476, 508, 638, 687, 716, 722, 763, 797, 819, 872], "ζ = 1/2": [61, 61, 83, 83, 103, 103, 115, 115, 127, 127, 148, 148, 184, 184, 188, 188, 215, 215, 220, 220, 235, 235, 269, 269, 274, 274, 307, 307, 319, 319, 352, 352, 366, 366, 381, 381, 446, 446, 481, 481, 679, 679, 693, 693, 793, 793, 850, 850]}, "(0, 0, ζ)": {"ζ = 0": [0, 0, 0, 65, 90, 93, 106, 113, 126, 126, 139, 140, 145, 173, 182, 183, 215, 220, 222, 242, 243, 246, 256, 258, 273, 290, 307, 326, 331, 342, 343, 357, 365, 369, 377, 410, 419, 458, 535, 602, 612, 668, 735, 742, 751, 758, 794, 797], "ζ = 1/4*": [22, 26, 42, 60, 76, 101, 105, 108, 116, 135, 137, 150, 150, 171, 178, 190, 210, 216, 224, 238, 239, 243, 257, 260, 269, 285, 311, 329, 332, 342, 345, 359, 362, 367, 373, 402, 434, 457, 541, 581, 632, 663, 738, 744, 750, 755, 794, 796], "ζ = 1/2": [44, 44, 50, 50, 81, 81, 108, 108, 122, 122, 148, 148, 160, 160, 197, 197, 202, 202, 233, 233, 235, 235, 258, 258, 275, 275, 318, 318, 341, 341, 354, 354, 363, 363, 384, 384, 451, 451, 558, 558, 651, 651, 745, 745, 749, 749, 794, 794]}}, "density_of_states": {"bin_width_cm-1": 50, "percent_of_modes": [1, 11, 12, 9, 12, 11, 10, 8, 1, 6, 2, 0, 1, 3, 4, 4, 4, 0]}, "mean_frequency_cm-1": 328, "mean_frequency_by_element_cm-1": {"U": 149, "O": 388}, "debye_temperature_of_the_mean_frequency_K": 629, "widest_gap_cm-1": 10, "branch_groups": [{"branches": 36, "range_cm-1": [0, 410], "kinetic_energy_percent": {"O": 68, "U": 32}}, {"branches": 4, "range_cm-1": [419, 602], "kinetic_energy_percent": {"O": 99}}, {"branches": 8, "range_cm-1": [612, 879], "kinetic_energy_percent": {"O": 94}}], "zero_point_energy_meV_per_atom": 61.0, "vibrational_free_energy_meV_per_atom": {"50 K": 61, "100 K": 59, "200 K": 47, "298 K": 28, "600 K": -69, "1000 K": -253}, "vibrational_entropy_J_per_K_mol_atoms": {"50 K": 1.9, "100 K": 6.4, "200 K": 15.4, "298 K": 22.6, "600 K": 37.8, "1000 K": 50.0}, "isochoric_heat_capacity_J_per_K_mol_atoms": {"50 K": 3.9, "100 K": 9.5, "200 K": 16.4, "298 K": 19.7, "600 K": 23.3, "1000 K": 24.3}, "isochoric_specific_heat_at_298_K_J_per_g_K": 0.276, "mean_on_site_force_constant_N_per_m": {"U": 593, "O": 183}, "rms_displacement_along_one_axis_at_298_K_Å": {"U": 0.064, "O": 0.096}, "rms_displacement_along_one_axis_at_0_K_Å": {"U": 0.027, "O": 0.061}, "rms_displacement_by_axis_at_298_K_Å": {"U": {"a": 0.061, "b": 0.063, "c": 0.069}, "O": {"a": 0.097, "b": 0.096, "c": 0.094}}}, "measured": ["Measured on UO3 (γ, orthorhombic, Fddd): heat capacity 19.52 cal/(mol K) (298 K).", "Measured on UO3 (γ): heat capacity 81.67 J/(mol K) (298.15 K).", "Measured on UO3 (γ, orthorhombic, Fddd): heat capacity 19.52 cal/(mol K), or 20.42 J/(K·mol of atoms) (298 K).", "Measured on UO3 (γ, orthorhombic, Fddd): standard entropy 96.11 J/(mol K), or 24.03 J/(K·mol of atoms) (298 K).", "Measured on UO3 (orthorhombic): standard entropy 96.11 J/(mol K), or 24.03 J/(K·mol of atoms) (298 K).", "Measured on UO3 (phase not stated): standard entropy 96.11 J/(mol K) (298.15 K)."], "ground_state": {"method": "r²SCAN", "program": "dft", "energy_above_hull_meV_per_atom": 22, "magnetic_order": "none"}, "notes_on_the_results": {"notes": ["The zone's boundary is listed only where a wave doubles the cell. The softest mode there has 85% of its kinetic energy on U and 15% on O, and moves the atoms mostly along b.", "The remaining notes are on the crystal's structure and ground state.", "The crystal lies 22 meV per atom above another structure of this formula, one from our own calculations in space group I4/mmm."]}, "run_times": {"this_property": ["r²SCAN single point (16 atoms, 128 k-points): 98 s on 4 vCPUs (Intel Xeon).", "r²SCAN single point, 108 runs: from 9 s (16 atoms, 128 k-points) to 80 s (32 atoms, 64 k-points) on 16 vCPUs, summing to 70 min.", "r²SCAN DFPT permittivity and Born charges with their ground state (16 atoms, 72 k-points, 288-point k-mesh for the field's response in a reduced basis): 4.6 min on 16 vCPUs (Intel Xeon).", "phonopy, phonon spectrum and thermal properties from given force constants (16 atoms): 3 s on 4 vCPUs (AMD EPYC).", "phonopy, phonon density of states from given force constants (16 atoms): 2 s on 4 vCPUs (AMD EPYC).", "phonopy, phonon dispersion from given force constants (16 atoms): 1 s on 4 vCPUs (AMD EPYC).", "Together these used 20 vCPU-hours."]}}